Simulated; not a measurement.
{"formula": "CoIr", "space_group": "P4/mmm", "property": "altermagnetism and spin splitting", "method": {"name": "r²SCAN", "program": "dft", "known_error": "Its classing of a given order agreed with a second analysis for all 137 antiferromagnets in our tests, so it is as sure as the calculated order and structure."}, "notes": ["The values leave out spin–orbit coupling.", "The remaining notes are on the crystal's structure and ground state.", "r²SCAN puts the magnetic metals Cr, Fe and Co too low in energy beside many of their compounds, so one that has been made can seem unstable, most of all where that element is among its competing phases.", "r²SCAN can give a metal moments that are too large, or that the real one lacks, and can choose the wrong order."], "caution": "The crystal's structure or ground state is in some doubt; see the notes after the results.", "values": {"is_altermagnet": false, "largest_spin_moment_within_a_sphere_μB": 1.99}, "structure": {"cell": {"a": 2.677, "c": 3.523}, "sites": [["Co", "1a", 0, 0, 0], ["Ir", "1d", 0.5, 0.5, 0.5]], "relaxed_in": "r²SCAN", "starting_structure": "a calculated one from the Alexandria database"}, "ground_state": {"method": "r²SCAN", "program": "dft", "energy_above_hull_meV_per_atom": 67, "magnetic_order": "antiferromagnetic"}, "notes_on_the_results": {"notes": ["In the calculated order, spins are parallel out to 2.68 Å, and opposed in all of the Co–Co pairs at 3.52 Å and in none at 3.79 Å. The real crystal's pattern can be another.", "It isn't an altermagnet, since a translation takes one spin's atoms to the other's, which makes the two spins' bands the same at every k-point. None of the orders that were searched is one.", "The remaining notes are on the crystal's structure and ground state.", "Another structure of this formula, one from the Materials Project in space group P-6m2, lies 56 meV per atom below the crystal."]}}